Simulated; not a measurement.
{"formula": "CaCuAuSi2", "space_group": "I-4m2", "property": "optical response and colour of a metal", "method": {"name": "r²SCAN", "program": "dft", "known_error": "In our tests on 21 metals, its reflectance near 633 nm missed the measured one by 4 percentage points in the median, but by 19 to 28 in copper, TiN and AuAl₂, and in an earlier test by 38 in VN."}, "notes": ["The spectrum is that of independent particles, without local fields or spin–orbit coupling. The free electrons' damping isn't calculated, but taken as 0.1 eV. The transitions between bands are smeared by 0.1 eV, and their lifetimes, which would smooth peaks and dips, are left out.", "A reflectance is a flat surface's at normal incidence, and the colour is that of its mirror reflection in daylight. They and ε are means over polarisations. The film is free-standing and has that mean ε, and the sunlight is AM1.5G. The sphere is far smaller than the wavelength, and a value for a range is a mean over photon energy. The dip is the lowest clear local minimum from 390 to 750 nm, and its place is only rough.", "r²SCAN puts the filled d bands of Cu and Au too high, so any transitions from them begin too low, in a true metal by some tenths of an eV.", "The lowest plasmon is taken as the first energy at which ε₁ rises through zero with an ε₂ under 2, or under 5 if that zero is sharp. The strongest peak of energy loss can lie far higher. Over 8 eV ε₁ often grazes zero, so the plasmon can be many eV wide, and another zero could have counted. Its energy hasn't been tested against measurement."], "structure": {"cell": {"a": 4.159, "c": 10.086}, "sites": [["Ca", "2a", 0, 0, 0], ["Cu", "2c", 0, 0.5, 0.25], ["Au", "2d", 0, 0.5, 0.75], ["Si", "4e", 0, 0, 0.3846]], "relaxed_in": "r²SCAN", "starting_structure": "a calculated one from the Open Quantum Materials Database"}, "values": {"unscreened_plasma_energy_of_free_electrons_eV": 5.58, "least_unscreened_plasma_energy_over_polarisations_eV": 5.35, "polarisation_of_plasmon_and_onset": "along c", "lowest_plasmon_eV": 14.5, "interband_onset_eV": null, "reflectance_percent": {"450 nm": 41, "550 nm": 37, "633 nm": 36, "650 nm": 38}, "permittivity_at_633_nm": {"ε1": 1.2, "ε2": 7.6}, "dip_in_reflectance": {"wavelength_nm": 620, "reflectance_percent": 36}, "interband_ε2": {"0.5 eV": 18, "0.75 eV": 24, "1 eV": 22, "1.25 eV": 13, "1.5 eV": 11, "2 eV": 7.5, "3 eV": 14, "5 eV": 6.2}, "colour_CIELAB": {"L*": 68, "a*": 1, "b*": -5, "C*": 5}, "sunlight_absorbed_by_an_opaque_piece_percent": 45, "daylight_through_a_10_nm_film_percent": 42, "width_of_hyperbolic_range_eV": 0.0, "absorption_of_a_small_sphere_in_water_um2_per_um3": {"400 to 700 nm": 17, "700 to 1350 nm": 9.6}, "mean_interband_ε2_from_800_to_2500_nm": 18}, "ground_state": {"method": "r²SCAN", "program": "dft", "energy_above_hull_meV_per_atom": 1, "magnetic_order": "none"}, "notes_on_the_results": {"notes": ["The free electrons' plasma energy is 5.58 eV (5.3 across c and 6.0 along c). The plasmon is given for light polarised along c, where the crystal conducts best. That polarisation's ε₁ first rises through zero at 2.15 eV, but with an ε₂ of 10 that is too damped to count as a plasmon. The lowest zero that is sharp, or has little loss, is the plasmon at 14.50 eV.", "Up to 8 eV, the mean ε₂ of the transitions between bands has local peaks of 24 at 0.8 eV and 14 at 3.1 eV. For light polarised along c, the ε₂ of the transitions between bands is already over 1 at 0.3 eV, the lowest energy that is looked at, so no onset is given. A clear window, in which it stays under 1 just above the plasmon, is looked for only where the plasmon lies under 5 eV.", "At 633 nm, by axis, ε is 3.3 + 6.8i across c and −3.0 + 9.2i along c. Depending on the polarisation, it reflects 30% across c and 49% along c, a contrast of 19 points.", "Between 0.5 and 5 eV, a small sphere of it in water absorbs with its most prominent peak at 1.81 eV, where its cross-section for each volume is 21 μm² per μm³ and ε is −0.13 + 7.2i for the polarisation that absorbs most. By 5 eV that cross-section has risen further, to 83. The sphere's plasmon needs ε₁ near −3.5 and a small ε₂.", "From 1.82 eV to 2.15 eV, ε₁ is negative for one polarisation and positive for another, and that is the widest of several such stretches. But to count as hyperbolic it has to be larger in size than ε₂ in both, and no such range is 0.05 eV wide. Within that stretch it comes nearest at 1.93 eV, where ε is 2.6 + 6.7i across c and −3.6 + 9.2i along c."]}, "run_times": {"this_property": ["r²SCAN single point with independent-particle optics (5 atoms, 864 k-points, 61 bands, k·p interpolation between the k-points): 56 s on 4 vCPUs (AMD EPYC)."]}}